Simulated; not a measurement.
{"title": "H₂O breaking the last Si–O back bond of (*O)SiF₃, on amorphous SiO₂ with 4.1 OH per nm² (after 2 HF), at site 3", "sort": "cleavage of the last back bond", "process": "chemical etching, by neutral molecules or atoms in a vacuum, with no ions, light or solvent", "equation": "(*O)SiF₃ + H₂O(g) → *OH + SiF₃(OH)(g)", "notation": "A star marks an atom that is bound to the rest of the solid, a dot a dangling bond, and (g) one molecule or atom in the gas.", "surface": "amorphous SiO₂ with 4.1 OH per nm². On the reacting Si atom, F took the place of OH. The surface had already been through (*O)₃SiF + HF(g) → (*O)₂SiF₂ + *OH. Then came (*O)₂SiF₂ + HF(g) → (*O)SiF₃ + *OH. Each earlier step gave the lowest such product that a search found, whatever its barrier. The values are those of this slab's site 3 alone, and a glass's other sites can differ widely, even with the same formula.", "molecules": ["H₂O, water"], "series": [{"series": "A molecule breaks one of a surface atom's bonds (the proton's relay: none; the surface: amorphous SiO₂ with 4.1 OH per nm²; the site: 3; the bond: to *O (a back bond); the atom's end groups: F₃; the atom's bonds to the solid: 1; the earlier steps: 2 × HF)", "what_changes": "the etchant", "here": "H₂O"}, {"series": "A molecule breaks one of a surface atom's bonds (the etchant: H₂O; the proton's relay: none; the atom's end groups: F₃; the atom's bonds to the solid: 1; the earlier steps: 2 × HF; the kind of bond: one to the solid)", "what_changes": "the surface and its site", "here": "amorphous SiO₂ with 4.1 OH per nm²; site 3; (*O)SiF₃; bond to *O (a back bond)"}, {"series": "A molecule breaks one of a surface atom's bonds (the etchant: H₂O; the proton's relay: none; the surface: amorphous SiO₂ with 4.1 OH per nm²; the site: 3; the atom's end groups at first: F; the kind of bond: one to the solid; the earlier steps' gas: HF)", "what_changes": "the number of earlier steps on that atom", "here": "2, (*O)SiF₃, bond to *O (a back bond)"}], "method": {"slab": "The slab was cut from a glass that the learned potential PET-MAD-S 1.6 quenched from the melt, and that r²SCAN+rVV10 relaxed to zero stress. Its lower part is held, and the cut bonds there are capped with H or OH. That potential chose which silanols to condense, and annealed the top, and r²SCAN+rVV10 then chose among several forms. For this record DFT relaxed all but the 34 held atoms of the slab's 104 (Si₂₉H₁₃O₅₉F₃), in a periodic cell of 12.05 by 12.04 Å at 91° (1.45 nm²) that is 27.5 Å high.", "dft": "Plane-wave PAW DFT, with a cutoff of 570 eV (around which the plane waves fade out), the Γ point alone, Gaussian smearing of 0.01 eV and a dipole correction. Each gas is one molecule in a box, at the same cutoff. Structures were converged on r²SCAN+rVV10's own forces, to 0.03 eV/Å unless a doubt says otherwise, by our optimiser, in which a learned potential only chooses the next point. Each energy is then a single point with a search for lower electronic states, magnetic ones included. The values in HSE06-D3(BJ), rev-vdW-DF2, RPBE and ωB97M-V are such single points on r²SCAN+rVV10's structures, and not those methods' own minima or saddles. RPBE has no dispersion term, so can put a state that dispersion binds, as it does a large adsorbed molecule, far too high.", "search": "Paths were searched with the potential PET-MAD (PET-MAD-S 1.6, learned from r²SCAN without spin), with D3(BJ) added. From 1 choice of reacting atoms it relaxed 179 poses with the bonds half made, tried to climb from 26 of them to saddles, and drove the bonds from 16 other starts, and found 42 paths, repeats included. 8 of the lowest paths were then tried in DFT. The record gives one that runs downhill from the gas if there is one, and otherwise the lowest, preferring those without side reactions. Each saddle has a negative curvature in DFT, and was followed down on both sides. A lower path, or another reaction altogether, may exist. Any barrier between the gas and the path's start wasn't searched for in DFT. Beside those counts, a second search from 38 new starts, with another learned potential, offered DFT two further paths. The path that is given came from it. The lowest product was also sought by a second search, from new starts.", "clusters": "A value “on a cluster” is the slab's in ωB97M-V, plus the named method's less ωB97M-V's on H5F3O2Si2, which is cut from each structure around the reacting atoms, with H on its 3 cut bonds. A gas is its own cluster. Those runs are the DFT code's, all-electron and scalar-relativistic, with the functionals in x2c-TZVPPall with added diffuse functions, and with no counterpoise correction. CCSD(T) is on restricted Hartree–Fock orbitals, with a frozen core and frozen natural orbitals, in x2c-TZVPPall, and MP2 adds the step to x2c-QZVPPall with diffuse functions, without extrapolating. Whatever the cluster leaves out, such as most of a molecule's binding by dispersion, stays the hybrid's. As a test of the cut, the change from r²SCAN+rVV10 to ωB97M-V in the barrier differs by 0.03 eV between cluster and slab, or 2% of that value. The lowest product has a cluster of its own, around its reacting atoms and any other changed bonds, which is cut from the surface before the step too. No test of that cut is given.", "zero_point_terms": "They are harmonic, from the vibrations of 9 atoms at and around the reacting bonds, with all the others held.", "warnings": "The optimiser's points go through the program's interface for dynamics, which can warn of a trajectory's energy whenever the search jumps to an unrelated structure. A real change of electronic state at a given structure shows against its single point, and is then listed as a doubt."}, "known_errors": ["Where 17 saddles from the same search were set against experiments, mostly for small molecules on silicon and metals, r²SCAN+rVV10's energy from the gas was off by 0.38 eV on average (70% of their mean size), and too low in 16. Against seven measured activation energies of eliminations from silanes, halodisilanes and germanes in the gas, r²SCAN+rVV10 with zero-point terms was off by 0.18 eV on average (8%), and missed our mark on the changes between like reactions (0.28 eV off, or about 100% of their mean size). On those molecules ωB97M-V (7%) and CCSD(T) (5%) met our marks. The highest step of one atom's removal didn't predict the measured activation energies of eight whole etches of Si and SiO₂, and missed our mark. Three of those, all by halogens or their atoms, had a stage for which no path to a stable product was found, and the other five were off by 0.8 eV on average (about 80%).", "In a random 44 steps with a whole barrier, a harder search from another seed moved that by a mean 0.04 eV (3%), and lowered no highest saddle by over 0.05 eV, but in two it found only a barrier 0.3 or 0.5 eV (5 or 48%) higher. Of eight with a partial or stray path, it lowered one by 1.05 eV (75% of those barriers' mean). Of 11 with no barrier, it gave a saddle in one. ", "Energies are electronic ones, extrapolated to no smearing, with no zero-point, thermal or entropy terms and no spin–orbit coupling. They hold for this slab and coverage, and the slab's size wasn't varied for this case.", "A surface that earlier steps prepared may not be in its lowest form. "], "doubts": ["This is one patch of 1.5 nm² of one glass, whose sites differ from each other and from other patches'. It has strained small rings, and hollows about 5 Å deep."], "reacting_bonds": {"mechanism_searched": "The reacting Si atom gains OH, and the O atom from which it parts gains H.", "site_and_mechanism": "directly", "bonds_to_form": ["Si79–O105", "O80–H106"], "bonds_to_break": ["O105–H106", "Si79–O80"]}, "outcome": "One saddle was found on the path.", "values": [{"quantity": "barrier", "definition": "The energy of the saddle less that of the adsorbed complex. The path itself starts 0.30 eV above the latter, and no barrier between those two was calculated.", "eV": {"r²SCAN+rVV10": 1.44, "CCSD(T) on a cluster": 1.68, "HSE06-D3(BJ)": 1.54, "rev-vdW-DF2": 1.44, "RPBE": 1.7, "ωB97M-V": 1.55}, "agreement": "The slab's 4 methods with dispersion span 0.11 eV, or 8% of r²SCAN+rVV10's value.", "zero_point_term_to_add_eV": {"r²SCAN+rVV10": -0.09}}, {"quantity": "saddle's energy from the gas", "definition": "The energy of the saddle less that of the reactants apart. It's negative where the saddle lies below the gas's level.", "eV": {"r²SCAN+rVV10": 0.58, "CCSD(T) on a cluster": 0.89, "HSE06-D3(BJ)": 0.71, "rev-vdW-DF2": 0.63, "RPBE": 1.23, "ωB97M-V": 0.76}, "agreement": "The slab's 4 methods with dispersion agree on the sign, and span 0.18 eV, or 31% of r²SCAN+rVV10's value. RPBE, without dispersion, has the same sign as r²SCAN+rVV10.", "zero_point_term_to_add_eV": {"r²SCAN+rVV10": 0.02}}, {"quantity": "reverse barrier", "definition": "The energy of the saddle less that of the path's end.", "eV": {"r²SCAN+rVV10": 0.96, "CCSD(T) on a cluster": 1.18, "HSE06-D3(BJ)": 1.08, "rev-vdW-DF2": 1.02, "RPBE": 1.36, "ωB97M-V": 1.08}, "agreement": "The slab's 4 methods with dispersion span 0.12 eV, or 13% of r²SCAN+rVV10's value.", "zero_point_term_to_add_eV": {"r²SCAN+rVV10": -0.06}}, {"quantity": "adsorption energy", "definition": "The energy of the adsorbed complex less that of the reactants apart. It's negative where the gas binds, before it reacts. Only places near the reacting sites were searched.", "eV": {"CCSD(T) on a cluster": -0.79, "HSE06-D3(BJ)": -0.82, "rev-vdW-DF2": -0.81, "RPBE": -0.47, "ωB97M-V": -0.8}, "zero_point_term_to_add_eV": {"r²SCAN+rVV10": 0.11}}, {"quantity": "reaction energy", "definition": "The energy of the products apart less that of the reactants apart. It's negative where the step releases energy. The surface after was relaxed from this path's end, and may not be in its lowest form.", "eV": {"r²SCAN+rVV10": 0.29, "CCSD(T) on a cluster": 0.33, "HSE06-D3(BJ)": 0.31, "rev-vdW-DF2": 0.23, "RPBE": -0.02, "ωB97M-V": 0.3}, "agreement": "The slab's 4 methods with dispersion agree on the sign, and span 0.08 eV, or 28% of r²SCAN+rVV10's value.", "zero_point_term_to_add_eV": {"r²SCAN+rVV10": 0.03}}, {"quantity": "reaction energy to the lowest product found", "definition": "The same equation's energy, to the lowest product of a separate search over sites and conformers, which a learned potential proposed and DFT relaxed. No path to that product was calculated. This case's series take this value. Its route or site: directly. In it O80 is bonded to H106 and Si75; H106 is bonded to O80. r²SCAN+rVV10 chose that product, and in RPBE the record's other one is lower.", "eV": {"r²SCAN+rVV10": 0.24, "CCSD(T) on a cluster": 0.26, "HSE06-D3(BJ)": 0.3, "rev-vdW-DF2": 0.23, "RPBE": 0.1, "ωB97M-V": 0.23}, "agreement": "The slab's 4 methods with dispersion agree on the sign, and span 0.07 eV, or 29% of r²SCAN+rVV10's value. RPBE, without dispersion, has the same sign as r²SCAN+rVV10."}, {"quantity": "reaction energy before anything leaves", "definition": "The energy of the path's end less that of the reactants apart.", "eV": {"r²SCAN+rVV10": -0.39, "CCSD(T) on a cluster": -0.29, "HSE06-D3(BJ)": -0.37, "rev-vdW-DF2": -0.39, "RPBE": -0.13, "ωB97M-V": -0.32}, "agreement": "The slab's 4 methods with dispersion agree on the sign, and span 0.07 eV, or 18% of r²SCAN+rVV10's value. RPBE, without dispersion, has the same sign as r²SCAN+rVV10.", "zero_point_term_to_add_eV": {"r²SCAN+rVV10": 0.09}}, {"quantity": "desorption energy of what leaves", "definition": "The energy of the products apart less that of the path's end. It includes the surface's relaxation afterwards, and no barrier to it was searched for.", "eV": {"r²SCAN+rVV10": 0.68, "CCSD(T) on a cluster": 0.62, "HSE06-D3(BJ)": 0.68, "rev-vdW-DF2": 0.61, "RPBE": 0.11, "ωB97M-V": 0.62}, "agreement": "The slab's 4 methods with dispersion agree on the sign, and span 0.07 eV, or 10% of r²SCAN+rVV10's value. RPBE, without dispersion, has the same sign as r²SCAN+rVV10.", "zero_point_term_to_add_eV": {"r²SCAN+rVV10": -0.06}}], "rate_constants": {"about": "log₁₀ of rates in s⁻¹ over one saddle at one site, by harmonic transition-state theory. Each takes its method's energies, and r²SCAN+rVV10's quantum vibrations of the atoms that the zero-point terms cover, with those under 50 cm⁻¹ raised to that. The spread is that of the methods with dispersion. It isn't the whole error, since tunnelling, other paths, anharmonic motion and the other atoms' entropy are left out. None is given where a barrier is too low for the theory, or from a molecule that the method binds by under 3kT. They haven't been checked against measurements, and aren't rates of growth or etching.", "tables": [{"of": "From the gas over the saddle. It's for a free site and an ideal gas at 1 Torr, and holds while adsorbed molecules mostly desorb again. None is given where they would mostly fill the site.", "rates": [{"celsius": 250, "log10_per_second": {"r²SCAN+rVV10": -4.2, "CCSD(T) on a cluster": -7.2, "HSE06-D3(BJ)": -5.6, "rev-vdW-DF2": -4.8, "RPBE": -10.5, "ωB97M-V": -6.0}, "spread_in_decades": 3.0}, {"celsius": 600, "log10_per_second": {"r²SCAN+rVV10": -2.0, "CCSD(T) on a cluster": -3.8, "HSE06-D3(BJ)": -2.8, "rev-vdW-DF2": -2.3, "RPBE": -5.8, "ωB97M-V": -3.0}, "spread_in_decades": 1.8}]}, {"of": "From the adsorbed complex over the saddle. The molecule can desorb instead, so this doesn't rank gases by how readily they react.", "rates": [{"celsius": 25, "log10_per_second": {"r²SCAN+rVV10": -10.8, "CCSD(T) on a cluster": -14.9, "HSE06-D3(BJ)": -12.5, "rev-vdW-DF2": -10.9, "RPBE": -15.2, "ωB97M-V": -12.7}, "spread_in_decades": 4.1}, {"celsius": 250, "log10_per_second": {"r²SCAN+rVV10": -1.1, "CCSD(T) on a cluster": -3.4, "HSE06-D3(BJ)": -2.1, "rev-vdW-DF2": -1.2, "RPBE": -3.6, "ωB97M-V": -2.2}, "spread_in_decades": 2.3}, {"celsius": 600, "log10_per_second": {"r²SCAN+rVV10": 4.0, "CCSD(T) on a cluster": 2.6, "HSE06-D3(BJ)": 3.4, "rev-vdW-DF2": 4.0, "RPBE": 2.5, "ωB97M-V": 3.4}, "spread_in_decades": 1.4}]}, {"of": "Backwards from the path's end over the saddle. The molecule can desorb instead, so this doesn't rank gases by how readily they react.", "rates": [{"celsius": 25, "log10_per_second": {"r²SCAN+rVV10": -3.6, "CCSD(T) on a cluster": -7.2, "HSE06-D3(BJ)": -5.6, "rev-vdW-DF2": -4.5, "RPBE": null, "ωB97M-V": -5.5}, "spread_in_decades": 3.6}, {"celsius": 250, "log10_per_second": {"r²SCAN+rVV10": 2.9, "CCSD(T) on a cluster": 0.8, "HSE06-D3(BJ)": 1.7, "rev-vdW-DF2": 2.3, "RPBE": null, "ωB97M-V": 1.8}, "spread_in_decades": 2.1}, {"celsius": 600, "log10_per_second": {"r²SCAN+rVV10": 6.3, "CCSD(T) on a cluster": 5.1, "HSE06-D3(BJ)": 5.6, "rev-vdW-DF2": 6.0, "RPBE": null, "ωB97M-V": 5.6}, "spread_in_decades": 1.2}]}]}, "states": {"about": "All of these are r²SCAN+rVV10's, unless a key names another method. An atom's number is its place in the cell, and a bonded neighbour is any atom within about 1.3 times the sum of the covalent radii, which at a saddle can be a mere contact. Energies count from the surface before the step, with any arriving gas far away. An imaginary wavenumber is from DFT's curvature along a direction that the optimiser's model gave, so its size is a lower limit. Stiff vibrations are the harmonic ones above 1300 cm⁻¹, of the atoms around the reacting bonds alone. A slab's gap and edges are those of the whole thin slab at its k-points, surface states and underside included, so they aren't the material's own. Where a molecule has no bound empty level, its LUMO is a state of its box. The dipole is the whole cell's, and is positive where its positive end is on top.", "in_order": [{"state": "the surface before the step", "is": "a minimum", "lengths_Å": {"Si79–O80": 1.59}, "bonded_neighbours_Å": {"Si79": "F101 1.57, F100 1.57, F103 1.57, O80 1.59", "O80": "Si79 1.59, Si75 1.61"}, "bader_charges_e": {"Si79": 3.39, "O80": -1.67}, "gap_eV": {"r²SCAN+rVV10": 6.31, "HSE06-D3(BJ)": 7.44}, "band_edges_from_the_vacuum_eV": {"r²SCAN+rVV10": {"highest_filled": -8.31, "lowest_empty": -2.0}, "HSE06-D3(BJ)": {"highest_filled": -9.24, "lowest_empty": -1.8}}, "dipole_e_Å": -0.59, "angles_deg": {"Si79–O80–Si75": 150}}, {"state": "the arriving gas", "is": "a molecule of H₂O", "lengths_Å": {"O105–H106": 0.96}, "stiff_vibrations_per_cm": [1643, 3811, 3912], "bonded_neighbours_Å": {"O105": "H106 0.96, H107 0.96", "H106": "O105 0.96"}, "bader_charges_e": {"O105": -1.14, "H106": 0.57}, "homo_lumo_gap_eV": {"r²SCAN+rVV10": 7.22, "HSE06-D3(BJ)": 7.97}}, {"state": "the adsorbed complex", "is": "a minimum off the path, the lowest that was found with the gas whole, which may lie at another site", "lengths_Å": {"O105–H106": 0.96, "H107–O96": 1.74, "O105–H99": 1.79}, "stiff_vibrations_per_cm": [1660, 3354, 3837], "bonded_neighbours_Å": {"O96": "H97 0.97, Si72 1.64", "H99": "O98 0.98", "O105": "H106 0.96, H107 0.99", "H106": "O105 0.96", "H107": "O105 0.99"}, "bader_charges_e": {"O96": -1.47, "H99": 0.65, "O105": -1.22, "H106": 0.59, "H107": 0.65, "sum over the atoms from the gas": 0.02}, "gap_eV": {"r²SCAN+rVV10": 6.31, "HSE06-D3(BJ)": 7.46}, "dipole_e_Å": -0.54}, {"state": "the path's start", "is": "a minimum", "energy_eV": -0.56, "lengths_Å": {"Si79–O105": 1.97, "O80–H106": 2.42, "O105–H106": 0.97, "Si79–O80": 1.64}}, {"state": "the saddle", "is": "a saddle", "energy_eV": 0.58, "lengths_Å": {"Si79–O105": 1.73, "O80–H106": 1.13, "O105–H106": 1.33, "Si79–O80": 1.87}, "angles_deg": {"H106–O105–Si79": 79, "O80–Si79–O105": 75, "O105–H106–O80": 127, "Si79–O80–H106": 78}, "imaginary_wavenumber_per_cm": 885, "stiff_vibrations_per_cm": [2008, 3483], "bonded_neighbours_Å": {"Si79": "F100 1.57, F101 1.62, F103 1.64, O105 1.73, O80 1.87", "O80": "H106 1.13, Si75 1.65, Si79 1.87", "O105": "H107 0.98, Si79 1.73", "H106": "O80 1.13"}, "bader_charges_e": {"Si79": 3.37, "O80": -1.56, "O105": -1.39, "H106": 0.65}, "gap_eV": {"r²SCAN+rVV10": 6.04, "HSE06-D3(BJ)": 7.18}, "dipole_e_Å": -0.96}, {"state": "the path's end", "is": "a minimum", "energy_eV": -0.39, "lengths_Å": {"Si79–O105": 1.6, "O80–H106": 0.97, "O105–H106": 1.81, "Si79–O80": 4.1}, "stiff_vibrations_per_cm": [3213, 3617], "bonded_neighbours_Å": {"Si79": "F100 1.56, F101 1.57, F103 1.58, O105 1.60", "O80": "H106 0.97, Si75 1.60", "O105": "H107 0.99, Si79 1.60", "H106": "O80 0.97"}, "bader_charges_e": {"Si79": 3.38, "O80": -1.49, "O105": -1.5, "H106": 0.66}, "gap_eV": {"r²SCAN+rVV10": 6.2, "HSE06-D3(BJ)": 7.35}, "dipole_e_Å": -0.76}, {"state": "the surface after the step", "is": "a minimum", "lengths_Å": {"O80–H106": 0.96}, "stiff_vibrations_per_cm": [3856], "bonded_neighbours_Å": {"O80": "H106 0.96, Si75 1.61", "H106": "O80 0.96"}, "bader_charges_e": {"O80": -1.44, "H106": 0.62}, "gap_eV": {"r²SCAN+rVV10": 6.32, "HSE06-D3(BJ)": 7.44}, "band_edges_from_the_vacuum_eV": {"r²SCAN+rVV10": {"highest_filled": -8.21, "lowest_empty": -1.89}, "HSE06-D3(BJ)": {"highest_filled": -9.14, "lowest_empty": -1.7}}, "dipole_e_Å": -0.5}, {"state": "the leaving gas", "is": "a molecule of SiHOF₃", "lengths_Å": {"Si79–O105": 1.6}, "stiff_vibrations_per_cm": [3902], "bonded_neighbours_Å": {"Si79": "F100 1.56, F103 1.57, F101 1.57, O105 1.60", "O105": "H107 0.96, Si79 1.60"}, "bader_charges_e": {"Si79": 3.38, "O105": -1.43}, "homo_lumo_gap_eV": {"r²SCAN+rVV10": 8.54, "HSE06-D3(BJ)": 9.33}}]}, "structures": {"about": "Positions in Å of the reacting groups and the atoms that hold them, with the vacuum along +z. The minima and saddles are r²SCAN+rVV10's. The slab is periodic in its plane, so two bonded atoms may be printed a cell apart.", "the path's start": "Si75 12.96 8.48 14.57; Si79 11.31 9.30 16.95; O80 12.20 8.33 15.98; F100 11.58 9.15 18.50; F101 9.95 10.01 16.46; F103 12.19 10.67 16.72; O105 10.08 7.76 17.14; H106 10.50 6.91 16.96; H107 9.39 7.86 16.44", "the saddle": "Si75 12.97 8.47 14.57; Si79 11.19 9.48 16.98; O80 12.32 8.29 16.07; F100 11.67 9.53 18.47; F101 9.85 10.34 16.72; F103 12.13 10.66 16.34; O105 10.33 7.98 16.98; H106 11.43 7.63 16.32; H107 9.54 7.98 16.40", "the path's end": "Si75 12.97 8.46 14.63; Si79 9.14 9.99 17.82; O80 12.40 8.19 16.10; F100 9.96 9.86 19.15; F101 7.68 9.48 18.06; F103 9.08 11.53 17.49; O105 9.88 9.18 16.66; H106 11.57 8.60 16.38; H107 9.35 8.65 16.01"}, "run_times": ["r²SCAN+rVV10 relaxation, with the learned potential PET-MAD choosing the steps, 19 runs (100 to 107 atoms): 37 to 413 s each on 16 vCPUs (AMD EPYC, AMD EPYC 9755, Intel Xeon, Intel Xeon 6975P-C).", "r²SCAN+rVV10 single point, with a search for lower electronic states, 22 runs (100 to 107 atoms): 35 to 144 s each on 16 vCPUs (AMD EPYC, AMD EPYC 9755, Intel Xeon, Intel Xeon 6975P-C).", "search for the lowest product with the learned potential PET-MAD and D3(BJ), 3 runs (102 to 107 atoms): 595 to 661 s each on 16 vCPUs (AMD EPYC).", "r²SCAN+rVV10 relaxation of a molecule in the DFT code, with the learned potential PET-MAD choosing the steps, 4 runs (2 to 6 atoms): 11 to 78 s each on 8 vCPUs (AMD EPYC, Intel Xeon).", "r²SCAN+rVV10 single point of a molecule in the DFT code, with a search for lower electronic states, 4 runs (2 to 6 atoms): 12 to 83 s each on 8 vCPUs (AMD EPYC, Intel Xeon).", "relaxations with the learned potential PET-MAD and D3(BJ) (104 atoms): 628 s on 8 vCPUs (Intel Xeon).", "search for the step's paths with the learned potential PET-MAD and D3(BJ) (107 atoms): 2,110 s on 16 vCPUs (Intel Xeon).", "starts for a second search with the learned potential PET-MAD and D3(BJ) (107 atoms): 288 s on 8 vCPUs (Intel Xeon).", "searches for saddles and their ends with a learned potential, and not DFT (107 atoms): 36 s on one shared H100.", "single points on a second search's paths with the learned potential PET-MAD and D3(BJ) (107 atoms): 349 s on 4 vCPUs (AMD EPYC).", "r²SCAN+rVV10 search for saddles and their ends in the DFT code, with the learned potential PET-MAD choosing the steps (107 atoms): 1,037 s on 16 vCPUs (AMD EPYC).", "first guesses at the step's saddles with the learned potential PET-MAD and D3(BJ) (107 atoms): 585 s on 16 vCPUs (AMD EPYC).", "relaxations with a learned potential, and not DFT (101 atoms): 23 s on one shared H100.", "checks of the proposed structures with the learned potential PET-MAD and D3(BJ) (107 atoms): 52 s on 8 vCPUs (AMD EPYC).", "rev-vdW-DF2 single point, with a search for lower electronic states, 2 runs (101 to 104 atoms): 42 to 45 s each on 16 vCPUs (AMD EPYC).", "RPBE single point, with a search for lower electronic states, 2 runs (101 to 104 atoms): 31 to 38 s each on 16 vCPUs (Intel Xeon).", "HSE06-D3(BJ) single point, with a search for lower electronic states, 2 runs (101 to 104 atoms): 215 to 319 s each on 16 vCPUs (AMD EPYC, Intel Xeon).", "ωB97M-V single point, with a search for lower electronic states, 2 runs (101 to 104 atoms): 595 to 1,254 s each on 16 vCPUs (Intel Xeon).", "rev-vdW-DF2 single point of a molecule in the DFT code, with a search for lower electronic states, 2 runs (3 to 6 atoms): 13 to 20 s each on 8 vCPUs (AMD EPYC).", "RPBE single point of a molecule in the DFT code, with a search for lower electronic states, 2 runs (3 to 6 atoms): 6 to 13 s each on 8 vCPUs (AMD EPYC).", "HSE06-D3(BJ) single point of a molecule in the DFT code, with a search for lower electronic states, 2 runs (3 to 6 atoms): 12 to 23 s each on 8 vCPUs (AMD EPYC).", "ωB97M-V single point of a molecule in the DFT code, with a search for lower electronic states, 2 runs (3 to 6 atoms): 32 to 62 s each on 8 vCPUs (AMD EPYC).", "rev-vdW-DF2 single points on 4 structures in the DFT code, with a search for lower electronic states (107 atoms): 205 s on 16 vCPUs (Intel Xeon).", "RPBE single points on 4 structures in the DFT code, with a search for lower electronic states (107 atoms): 125 s on 16 vCPUs (Intel Xeon).", "HSE06-D3(BJ) single points on 4 structures in the DFT code, with a search for lower electronic states (107 atoms): 1,280 s on 16 vCPUs (Intel Xeon).", "ωB97M-V single points on 4 structures in the DFT code, with a search for lower electronic states (107 atoms): 2,036 s on 16 vCPUs (AMD EPYC).", "r²SCAN+rVV10 force constants by finite differences in the DFT code, 5 runs (101 to 107 atoms): 127 to 603 s each on 16 vCPUs (AMD EPYC, Intel Xeon).", "r²SCAN+rVV10 force constants by finite differences in the DFT code, 2 runs (3 to 6 atoms): 34 to 153 s each on 8 vCPUs (AMD EPYC).", "single points of a molecule or a capped cluster in HSE06-D3(BJ), ωB97M-V, r²SCAN+rVV10, in a triple-zeta basis, in the DFT code, 8 runs (3 to 12 atoms): 4 to 20 s each on 8 vCPUs (AMD EPYC, Intel Xeon).", "CCSD(T) of a molecule or a capped cluster in a triple-zeta basis, with MP2 in a quadruple-zeta one, in the DFT code, 4 runs (9 to 12 atoms): 32 to 50 s each on 16 vCPUs (AMD EPYC, Intel Xeon).", "CCSD(T) of a molecule or a capped cluster in a triple-zeta basis, with MP2 in a quadruple-zeta one, in the DFT code, 4 runs (3 to 6 atoms): 4 to 22 s each on 8 vCPUs (AMD EPYC, Intel Xeon)."]}